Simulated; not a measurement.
{"formula": "PrScSi", "space_group": "I4/mmm", "property": "magnetic moments under pressure", "method": {"name": "r²SCAN, from cells of slightly less and more volume with the shape and atoms relaxed, at 0 K", "program": "our DFT code", "known_error": "In our tests of r²SCAN on three strongly magnetic metals, the net moment's fall with pressure was within 12% of the measured one in two of them, but three times too small in YFe₂, and in 29 crystals whose d ln m/d ln V was 1 or more, another meta-GGA found no magnetic order in half, and typically differed by a factor of two in the rest; none of those tests used our PAW files with 4f in the core."}, "notes": ["The remaining notes are on the crystal's structure and ground state.", "Pr is calculated as trivalent, with its 4f electrons held in the core, so their moment and levels are left out. Its PAW file is pslibrary's, regenerated with an added f projector that was set by agreement with VASP.", "r²SCAN can give a metal moments that are too large, or that the real one lacks, and can choose the wrong order."], "structure": {"cell": {"a": 4.317, "c": 16.047}, "sites": [["Pr", "4e", 0, 0, 0.1773], ["Sc", "4c", 0, 0.5, 0], ["Si", "4e", 0, 0, 0.3803]], "relaxed_in": "r²SCAN", "starting_structure": "a calculated one from the Materials Project"}, "values": {"log_moment_slope_with_log_volume": 0.13, "hydrostatic_bulk_modulus_GPa": 70.1}, "ground_state": {"method": "r²SCAN", "program": "our DFT code", "energy_above_hull_meV_per_atom": 0, "magnetic_order_without_4f_moments": "ferromagnetic"}, "notes_on_the_results": {"notes": ["With 2% less and more volume (steps of 0.02 in ln V), and the shape and atoms relaxed, in the same magnetic order, the pressure changes by +1.46 and −1.35 GPa, which is a bulk modulus of 70.1 GPa. Each 1% of volume changes a by 0.34% and c by 0.31%.", "The integral of the spin density's size, which is 0.38 μB per atom, changes by −0.34% when squeezed and by +0.18% when stretched, so d ln m/d ln V is 0.13. The net moment changes by +0.003 and −0.004 μB per formula unit."]}, "run_times": {"this_property": ["Our DFT code, r²SCAN relaxation in a fixed cell, 5 runs (6 atoms, 576 k-points, spin-polarised): from 11 s (1 step) to 22 s (4 steps) on 16 vCPUs (AMD EPYC), summing to 82 s."]}}